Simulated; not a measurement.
{"formula": "Nb2B3", "space_group": "Cmcm", "property": "barrier to an atom's migration", "of": {"atom": "B", "mechanism": "vacancy", "path": "the easiest"}, "method": {"name": "r²SCAN in a supercell, on paths from nudged elastic bands in the learned potential PET-MAD", "program": "The DFT code, with UPET 0.3.1 and ASE 3.30 for the paths"}, "notes": ["The barrier is the least energy, above the lowest form of one isolated vacancy, at which the hops that were found join into an endless path. The energy to make the vacancy, its binding to other defects, and zero-point motion are left out.", "The supercell has 90 atoms and repeats every 9.4 Å, with the crystal's lattice held. The vacancy is neutral, since the crystal is a metal.", "The potential's own figures and the size corrections come from structures that the learned potential PET-MAD relaxed and DFT didn't. The potential was trained on r²SCAN.", "Each energy has its own size correction, for the strain between the defect and its periodic copies, which the potential finds in a cell of 270 atoms.", "An element's sites are numbered in the order in which the structure lists them.", "The search follows a limited number of forms and hops, and can miss a lower path.", "Fixed settings of the search for hops, unless a run says otherwise: BFGS relaxes the defect's forms to 0.015 eV/Å or for 150 steps, whichever comes first. Each hop is first relaxed halfway along, in up to 5 of the roomiest ways past the atoms in between. Only hops that may bear on a barrier, and a few more, get a band, by one of those ways. Another way gets one only if its middle lies below that band's top, so a lower way can be missed. A band starts with 5 to 9 images between its ends, and has springs of 1 eV/Å² and the improved tangent. FIRE moves it to 0.3 eV/Å or for 25 steps, and then, with its top image climbing and looser limits for the others, to 0.04 eV/Å or for 80 steps. A band that passes a resting place is split there. A top image that hasn't settled is then moved on its own, by BFGS. A hop is given up if its ends relax to other places, if over 0.12 eV/Å is left on its top image, or if an atom jumps over 2.2 Å between images. In a larger cell BFGS relaxes each form and saddle to 0.01 eV/Å or for 110 steps, with a saddle kept from moving along its band. Any band still running 120 minutes into the search is stopped, and so is any relaxation at 180 minutes.", "Fixed settings of DFT's correction of a hop: it takes up to 10 quasi-Newton steps, which start from the potential's force constants and move no atom over 0.2 Å. They end once the next is predicted to change the energy by under 0.02 eV, or 0.06 after the last that is allowed, and that change is added. A saddle whose first forces reach 0.15 eV/Å (rms) is also tested by a step off it, if any step is left."], "values": {"barrier_eV": 1.43, "path_crosses_the_crystal": "along c", "hops_calculated_in_DFT": [{"between": "B2 and B2", "length_Å": 1.8, "direction": "in the bc plane", "saddle_above_the_lowest_form_eV": 1.43}], "neighbours_of_the_moving_atom": {"at_the_limiting_saddle": "4 Nb at 2.27 Å and 4 B at 2.39 Å", "nearest_other_atom_there": "Nb at 3.16 Å", "nearest_Nb_there_had_they_not_moved": "2.27 Å", "nearest_Nb_when_it_is_on_its_lattice_site": "6 at 2.44 Å"}, "size_correction_in_the_barrier_eV": -0.01, "by_the_learned_potential_alone": {"barrier_eV": 1.84, "energies_along_the_limiting_hop_without_size_correction_eV": [0.0, 0.46, 1.39, 1.85, 1.33, 0.43, 0.01], "limiting_hop_bows_by_Å": 0.0}}, "structure": {"cell": {"a": 3.308, "b": 19.487, "c": 3.128}, "sites": [["Nb", "4c", 0, 0.0689, 0.25], ["Nb", "4c", 0, 0.7975, 0.25], ["B", "4c", 0, 0.3844, 0.25], ["B", "4c", 0, 0.477, 0.25], ["B", "4c", 0, 0.6652, 0.25]], "relaxed_in": "r²SCAN", "starting_structure": "a calculated one from the Materials Project"}, "ground_state": {"method": "r²SCAN", "program": "dft", "energy_above_hull_meV_per_atom": 0, "magnetic_order": "none"}, "notes_on_the_results": {"notes": ["As the potential relaxes it, without DFT, the vacancy is lowest at B2. It is 0.51 eV higher at B1 and 1.12 eV higher at B3.", "On the potential's vacancy and saddle, r²SCAN found forces of 0.11 eV/Å (rms). Relaxing them in r²SCAN moved atoms by up to 0.06 Å. That took 1 step for the vacancy and 1 step for the saddle.", "Of 21 candidate hops, the potential has a finished band for 8. With no correction for the cell's size, it has the limiting hop's top at 1.85 eV. The lowest hops that this calculation left to the potential are one from B2 to B1, of 1.81 Å along b, with its top at 2.20 eV; one from B1 to B3, of 1.84 Å in the bc plane, at 2.71 eV; one from B2 to B2, of 3.31 Å along a, at 5.81 eV.", "By the potential alone, on structures that it relaxed and with its size corrections, joining hops into one network in the ac plane takes 3.9 eV more than its own easiest path.", "Joining hops into one network in all three directions takes 6.57 eV, by a calculation that rests partly on structures which only the potential relaxed.", "In the supercell the potential has 1.85 eV for the saddle that limits its own easiest path, and on the same structures, with no atom moved, a second potential, PET-OMat, has 1.44 eV."]}, "run_times": {"this_property": ["The learned potential PET-MAD, relaxations and nudged elastic bands for a vacancy's hops, then single points of the smaller cell in PET-OMat (89 atoms, at least 8 paths, minima and saddles relaxed again with 269 atoms): 65 min on 16 vCPUs (Intel Xeon).", "The learned potential PET-MAD, finite-difference Hessian to precondition DFT's steps, 2 runs (89 atoms): 1.9 min each on 4 vCPUs (AMD EPYC).", "r²SCAN single point, 4 runs (89 atoms, 72 k-points): 57 to 78 s each on 16 vCPUs (AMD EPYC), summing to 4.3 min.", "Together these used 19 vCPU-hours."]}}